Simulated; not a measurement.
{"material": "amorphous Hf₆₀La₂₇Si₁₃ oxide", "nominal_atomic_percent": {"Hf": 20.94, "La": 9.42, "O": 65.1, "Si": 4.54}, "how_its_cells_were_made": "The learned potential PET-MAD-S 1.6 cooled 6 melts of about 101 atoms (starting temperature 4400 to 4500 K) at 96 to 99 K/ps, with its pressure corrected to DFT's, to 45% of their starting temperature, and then to 300 K in a few ps. VASP, in r²SCAN+rVV10 without spin, then relaxed each glass's atoms and volume at 0 K. Springs kept the hot anions from pairing. So fast a quench leaves more disorder than a real glass has, and the composition may really crystallise or unmix.", "cell": "Number 1 of 6. One cell's values scatter about the glass's.", "atoms_in_the_cell": {"Hf": 21, "La": 10, "O": 65, "Si": 4}, "structure": {"method": "A learned potential's quench, last relaxed in r²SCAN+rVV10 by our DFT code.", "cubic_cell_side_angstrom": 11.191, "positions_angstrom": {"Hf": [[8.73, 10.46, 6.52], [5.41, 4.93, 4.56], [9.85, 5.7, 9.86], [8.82, 2.76, 0.82], [3.68, 2.25, 10.89], [3.74, 2.18, 3.19], [10.98, 7.42, 6.1], [6.99, 2.02, 4.23], [1.67, 6.83, 10.88], [4.11, 2.95, 6.84], [4.65, 8.02, 3.85], [1.51, 3.87, 8.79], [0.57, 1.15, 10.27], [7.76, 7.25, 5.65], [4.61, 4.93, 1.32], [0.94, 11.04, 7.34], [6.86, 1.26, 9.03], [6.84, 8.48, 8.49], [9.34, 4.73, 4.08], [1.58, 4.38, 5.02], [10.5, 8.76, 9.03]], "La": [[6.27, 0.38, 1.27], [11.14, 1.0, 3.75], [3.45, 6.68, 7.3], [5.45, 10.92, 6.26], [0.87, 4.02, 1.57], [4.0, 10.08, 9.52], [9.96, 8.27, 2.04], [2.2, 9.97, 1.5], [9.52, 2.72, 7.13], [6.35, 4.85, 9.17]], "O": [[0.14, 10.46, 2.19], [9.36, 8.68, 5.62], [7.19, 6.69, 7.46], [5.41, 1.62, 7.59], [9.93, 3.42, 2.49], [0.2, 5.36, 11.01], [0.61, 1.76, 8.32], [6.99, 9.09, 6.48], [2.57, 0.31, 3.28], [1.36, 10.83, 5.34], [8.64, 4.42, 10.89], [4.94, 6.83, 5.41], [6.23, 10.49, 8.51], [2.38, 8.65, 10.58], [7.99, 9.98, 2.27], [10.89, 3.91, 5.2], [6.28, 8.8, 10.59], [0.31, 7.87, 4.11], [3.5, 1.24, 5.47], [0.44, 9.03, 7.29], [7.57, 0.36, 5.27], [1.6, 2.72, 3.61], [8.77, 9.32, 8.4], [0.11, 10.61, 9.32], [2.14, 5.79, 9.12], [7.56, 3.14, 8.48], [1.61, 5.6, 3.33], [9.51, 6.12, 5.67], [3.86, 9.77, 4.93], [9.78, 6.15, 2.76], [4.82, 8.17, 8.31], [7.37, 5.48, 4.5], [5.73, 6.2, 0.09], [4.1, 1.14, 1.43], [10.41, 6.92, 8.17], [8.6, 2.96, 4.94], [7.49, 7.61, 1.46], [7.65, 2.0, 2.3], [8.47, 0.72, 7.94], [5.87, 3.13, 5.48], [10.36, 0.45, 6.11], [4.78, 4.78, 7.34], [7.87, 6.93, 9.99], [5.37, 9.19, 2.21], [1.02, 7.58, 1.61], [3.2, 3.4, 1.55], [2.31, 0.41, 10.83], [5.15, 3.67, 10.96], [10.65, 4.25, 8.67], [10.55, 7.73, 10.73], [2.77, 8.09, 3.25], [7.77, 1.43, 10.87], [5.42, 3.67, 2.88], [5.14, 0.9, 10.29], [1.47, 6.27, 5.98], [2.84, 10.78, 7.68], [4.87, 6.22, 2.92], [3.39, 2.86, 8.85], [2.07, 3.68, 6.87], [3.59, 3.95, 4.82], [10.54, 1.83, 0.46], [6.83, 8.18, 3.96], [1.6, 2.94, 10.63], [5.38, 0.94, 3.66], [2.92, 5.83, 0.73]], "Si": [[2.85, 11.06, 4.81], [6.81, 7.39, 11.18], [6.94, 8.8, 2.47], [1.43, 7.2, 3.16]]}}, "density": {"method": "The volume that VASP's r²SCAN+rVV10 gave after the learned potential's quench.", "known_error": "It was 4% from the measured density (root mean square) in 45 oxide glasses and dense films.", "g_per_cm3": 7.45}, "thermal_conductivity": {"method": "Calculated by the harmonic theory of Allen and Feldman, in r²SCAN+rVV10 without spin, by our plane-wave PAW DFT code. That relaxed the cell's atoms again at its volume, to 0.003 eV/Å, and found its force constants by perturbation theory, at 500 eV and Γ. They were interpolated to 4×4×4 wavevectors, with the long-ranged forces of the Born charges. A mode's diffusivity sums its couplings to the others by the heat flux, and we gave that sum's delta function a Gaussian's standard deviation of 1 meV, which is four spacings of the lower half of the modes. The modes have Bose–Einstein statistics, and the structure is frozen at every temperature. Anharmonicity, the long free paths of sound waves, any electrons' heat and a film's interfaces are left out.", "known_error": "It usually reads low, and it failed its check on films. For about 55 bulk oxide glasses at room temperature, it gave a median 0.8 of the measured value, and 0.65 to 1.1 for eight in ten. About a quarter of those were measured as diffusivities, which we multiplied by our own heat capacities. For 19 oxide and nitride films the median was 0.8 too, but that range was 0.5 to 1.6, and it predicted the changes between one laboratory's films no better than assuming none. In–Zn and In–Ga–Zn oxides read 0.45 to 0.75, and no oxide of Hf or Zr could be checked. Other temperatures are nearly unchecked, and the cold values can be much lower still, as Si₃N₄'s was at 100 K.", "cautions": ["Some of these results are doubtful; see the notes after them."], "at_300_k_w_per_m_k": 0.763, "along_x_y_and_z_at_300_k_w_per_m_k": [0.756, 0.748, 0.785], "by_temperature_w_per_m_k": {"100 K": 0.413, "150 K": 0.548, "200 K": 0.646, "250 K": 0.715, "300 K": 0.763, "400 K": 0.824, "500 K": 0.857, "600 K": 0.877}, "notes_on_the_results": {"cautions": ["In this cell, some interpolated modes away from Γ are imaginary, and are left out."]}}, "dielectric_response": {"method": "Perturbation theory in r²SCAN+rVV10 by our DFT code, on a shifted 2×2×2 mesh, with the ions' part from the harmonic modes at Γ. One soft mode can dominate that part in a cell.", "known_error": "These weren't themselves checked against measurements. In 356 oxide cells both constants were a median 2% above those of a method in VASP, whose static constant erred by about 25% against measured oxides. That one was 1.6 to 1.8 times too high for five of nine films with much La or Zr, and only 0.4 to 0.6 of the four highest measured constants, those of Nb₂O₅, SrTa₂O₆, LaLuO₃ and a bismuth borate.", "electronic_dielectric_constant": 3.97, "static_dielectric_constant": 21.0, "mean_born_charges_e": {"Hf": 4.87, "La": 4.18, "O": -2.42, "Si": 3.3}}, "run_times": ["r²SCAN+rVV10 relaxation, perturbation theory with a field and Allen–Feldman sums in our DFT code (100 atoms): 812 s on 16 vCPUs (AMD EPYC)."]}